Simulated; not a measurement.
{"material": "amorphous SiO₂/largely crystalline HfO₂ with an oxide layer of 75% Ti and 25% Y", "family": "dipole layers between amorphous silica and largely crystalline hafnia", "design": {"dopant": "Ti", "codopant": "Y", "share": 25}, "added_cations_1e14_per_cm2": {"Ti": 5.44, "Y": 1.81}, "method": "Learned potentials made this structure. NEP89 quenched the two films, and PET-MAD relaxed them, and then, with every mass set to 25 u, melted the middle of the stack at 5000 K, held it at 3200 K for 4.5 ps, cooled it to 1400 K in 9 ps and then to 100 K, and relaxed it. r²SCAN at 500 eV (PAW, Γ point, dipole correction) then relaxed it for up to 12 steps, towards 0.12 eV/Å. Atoms tagged 0 stayed where the potentials put them, and those tagged 2 moved as one body. The undoped stacks' and crystalline oxides' values were calculated beforehand in the DFT code, with the same PAW files. A threshold shift is the vacuum step of a blank, which is the same stack with a layer of HfO₂, less this stack's.", "check_against_measurements": "This method missed its check: for six elements, differences between mean shifts were 0.32 V off, where 0.25 was allowed and predicting no change gives 0.44. That supports a large change's direction, and not its size. The other quantities are unchecked. Measured with Ti alone, in other stacks: about +0.25 V for 1 nm of its oxide (Maeng et al., Applied Physics Letters 96, 082905, 2010). Measured with Y alone, in other stacks: −0.14 V for 0.1 nm of its oxide, and −0.22 V for 0.7 nm (Zheng et al., IEEE Transactions on Electron Devices, 2022).", "limits": "There is no silicon channel, gate metal or fixed charge, and the layer was put at the interface by hand. The potentials have no explicit long-range electrostatics. PET-MAD's energies favour large dipoles more than r²SCAN's do, so it probably exaggerates differences between layers. The slab's free faces can set its gap. The melt's height is fixed by an assumed volume for each oxide, which the added thickness mostly repeats.", "note": "This is one small glass. Its step scatters from glass to glass by 0.6 to 1.2 V, depending on the layer, so only the mean of many is a prediction. A state's shares are as the DFT code divides it among the atoms, and another division would give other shares.", "zero_of_the_shifts": "The blank only adds HfO₂ to HfO₂, which should shift nothing, yet its vacuum step lies 0.26 ± 0.05 V from that of the stack with no layer, for an unknown cause. So the zero of these shifts is unsure by about that much, and those from the blank were mostly more negative than the measured ones. This layer's mean shift is negative from the blank and positive from the stack with no layer, so the calculation doesn't show which way it moves a threshold.", "threshold_shift_of_all_cells_V": {"mean": -0.105, "standard_error": 0.063, "cells": 127, "mean_from_the_stack_with_no_layer": 0.158}, "r2SCAN": {"vacuum_step_hafnia_less_silica_eV": 0.043, "slab_gap_eV": 2.598, "highest_filled_state_shares": {"O": 0.95, "Si": 0.0, "Hf": 0.05, "Y": 0.0, "Ti": 0.0}, "lowest_empty_state_shares": {"O": 0.21, "Si": 0.0, "Hf": 0.02, "Y": 0.01, "Ti": 0.76}, "threshold_shift_V": -1.67, "largest_force_left_eV_per_angstrom": 0.517, "dopants": {"Ti": {"effective_coordination_number": 4.38, "oxygen_bond_angstrom": 1.875, "share_of_its_oxygens_on_Si": 0.1, "share_of_its_oxygens_on_Hf": 0.71}, "Y": {"effective_coordination_number": 5.41, "oxygen_bond_angstrom": 2.309, "share_of_its_oxygens_on_Si": 0.58, "share_of_its_oxygens_on_Hf": 0.42}}, "Si_O_Si_bridges": 44, "oxygens_on_one_Si": 8, "O_O_bonds": 0}, "structure_from_the_learned_potentials": {"cell_angstrom": [10.5, 10.5, 29.0], "elements": "O O O Si O Si Si Si O O O O O O Si O Si Si O O O O O O Si O Si O O Si Si Si O Si O O O Si Si O O O O O O O O Si O O O Si O Si O O O O O O Si O Si O Si O Si O Si O Si O O O O O O O Hf O O O O O O Hf Hf Hf O Hf O Hf O O Hf O O O O O O O O O O Hf O O Hf O O O O Hf O Hf Hf O O O O Hf O Hf O O Hf O O O Hf Hf O O Hf Hf Hf Hf O Hf Hf O O Hf O O Y O O O O Y O O Ti Ti O Ti O O Ti O O Ti O Ti O", "tags": "10100011111111100111100011000101010111110011101110101110000000100111000011211211212212221111122212121121122211221111222221211221111121222221222111111111111111111111111", "positions_angstrom": [[5.766, 7.738, 11.532], [4.009, 0.845, 5.891], [0.994, 1.793, 12.914], [4.506, 9.771, 6.006], [3.148, 3.468, 6.359], [2.521, 4.906, 6.955], [3.099, 4.964, 9.891], [9.132, 2.953, 9.418], [4.949, 10.011, 12.417], [9.5, 5.406, 11.302], [9.171, 3.064, 13.099], [10.248, 9.275, 12.271], [1.643, 5.54, 10.345], [8.347, 7.474, 12.687], [5.899, 3.065, 12.103], [4.399, 2.02, 8.251], [7.486, 9.611, 6.198], [4.096, 2.162, 9.881], [3.503, 1.154, 13.458], [3.466, 0.886, 10.697], [7.519, 9.745, 11.984], [7.993, 0.663, 6.056], [10.472, 0.589, 6.441], [8.596, 8.468, 5.783], [6.029, 9.347, 11.452], [7.139, 5.915, 10.233], [9.773, 7.464, 6.339], [3.448, 8.718, 5.295], [9.188, 4.302, 8.469], [3.459, 0.183, 12.187], [3.411, 1.947, 6.954], [7.942, 4.855, 11.126], [0.634, 7.739, 5.45], [0.035, 2.815, 12.2], [2.069, 1.305, 7.612], [8.957, 8.957, 15.196], [2.39, 9.429, 12.17], [8.792, 8.739, 11.776], [0.62, 5.596, 11.613], [7.933, 3.399, 10.397], [2.666, 6.396, 6.247], [0.243, 10.16, 8.836], [8.963, 8.522, 10.16], [3.039, 3.374, 10.165], [0.942, 4.23, 12.452], [9.349, 5.873, 6.266], [5.844, 9.845, 9.928], [1.121, 8.51, 11.816], [1.034, 8.188, 10.218], [8.902, 1.745, 8.335], [5.467, 2.635, 10.6], [9.834, 4.478, 6.98], [4.393, 5.695, 10.58], [8.552, 2.971, 14.606], [10.283, 2.641, 10.568], [1.863, 9.152, 7.135], [10.144, 7.732, 7.916], [6.03, 9.548, 5.425], [9.42, 3.087, 6.175], [0.948, 4.583, 7.129], [9.185, 1.55, 6.734], [3.348, 5.159, 8.312], [5.7, 6.63, 10.338], [7.209, 9.273, 7.76], [2.166, 7.961, 6.021], [6.564, 1.862, 12.879], [10.317, 8.644, 9.243], [6.811, 4.493, 12.29], [1.078, 0.036, 7.497], [4.611, 9.432, 7.604], [5.838, 8.989, 8.558], [5.655, 7.423, 8.947], [8.893, 5.473, 17.868], [2.796, 0.517, 18.655], [1.722, 4.125, 23.653], [8.761, 6.261, 15.463], [7.802, 2.996, 17.716], [4.16, 0.616, 23.702], [7.387, 5.934, 19.647], [7.068, 3.669, 14.868], [1.757, 2.378, 21.696], [3.011, 8.359, 15.009], [1.72, 0.625, 23.649], [6.973, 7.619, 23.653], [0.221, 0.034, 20.006], [5.598, 4.119, 22.179], [0.35, 4.121, 22.177], [8.266, 5.868, 23.277], [0.55, 4.268, 20.073], [8.456, 1.002, 17.232], [3.706, 5.944, 13.892], [1.616, 5.942, 19.578], [6.274, 6.164, 15.063], [4.163, 4.118, 23.703], [5.598, 0.617, 22.18], [9.411, 0.621, 23.705], [0.409, 0.301, 15.857], [1.759, 9.369, 21.695], [4.351, 3.85, 15.482], [9.414, 4.12, 23.703], [4.846, 2.62, 18.021], [8.309, 7.677, 19.679], [9.73, 2.372, 21.887], [2.249, 2.451, 16.58], [0.514, 7.676, 20.012], [8.264, 9.368, 23.278], [9.734, 9.373, 21.889], [4.481, 2.368, 21.89], [6.759, 2.601, 19.57], [9.189, 9.605, 17.727], [7.008, 5.87, 21.694], [9.732, 5.87, 21.884], [1.416, 4.99, 15.088], [3.49, 3.88, 17.305], [5.713, 7.239, 20.014], [7.654, 7.677, 14.516], [8.263, 2.37, 23.28], [4.483, 9.367, 21.887], [7.009, 9.364, 21.696], [6.973, 4.122, 23.65], [1.722, 7.618, 23.647], [4.784, 0.571, 18.117], [1.759, 5.866, 21.691], [7.495, 4.962, 16.433], [8.359, 4.033, 19.982], [4.483, 5.867, 21.887], [0.347, 0.623, 22.18], [5.575, 0.84, 19.916], [1.264, 9.385, 17.646], [5.836, 4.235, 20.106], [8.905, 9.549, 19.798], [9.766, 3.79, 18.607], [9.414, 7.618, 23.7], [6.242, 5.747, 17.85], [0.35, 7.619, 22.175], [5.601, 7.617, 22.18], [3.014, 5.867, 23.275], [3.013, 2.369, 23.278], [4.163, 7.617, 23.703], [4.555, 6.881, 18.498], [3.014, 9.366, 23.277], [7.006, 2.368, 21.697], [6.97, 0.618, 23.65], [1.824, 9.352, 19.564], [0.882, 5.053, 17.73], [4.565, 3.638, 12.894], [6.086, 0.843, 14.65], [4.727, 8.761, 17.62], [6.544, 0.571, 17.003], [3.377, 5.108, 18.954], [4.222, 0.273, 15.974], [2.492, 2.957, 13.99], [2.938, 7.626, 19.433], [8.323, 1.463, 15.176], [0.011, 5.547, 16.112], [1.34, 0.972, 17.302], [6.072, 9.035, 14.831], [4.475, 9.032, 15.806], [0.704, 7.289, 15.954], [10.376, 1.918, 17.919], [2.558, 6.595, 15.221], [8.113, 0.85, 19.317], [3.532, 6.132, 16.657], [5.124, 4.912, 14.213], [1.015, 6.966, 12.445], [10.408, 9.087, 16.319], [9.455, 3.835, 15.71]]}, "structure_after_r2SCAN": {"cell_angstrom": [10.5, 10.5, 29.0], "elements": "O O O Si O Si Si Si O O O O O O Si O Si Si O O O O O O Si O Si O O Si Si Si O Si O O O Si Si O O O O O O O O Si O O O Si O Si O O O O O O Si O Si O Si O Si O Si O Si O O O O O O O Hf O O O O O O Hf Hf Hf O Hf O Hf O O Hf O O O O O O O O O O Hf O O Hf O O O O Hf O Hf Hf O O O O Hf O Hf O O Hf O O O Hf Hf O O Hf Hf Hf Hf O Hf Hf O O Hf O O Y O O O O Y O O Ti Ti O Ti O O Ti O O Ti O Ti O", "tags": "10100011111111100111100011000101010111110011101110101110000000100111000011211211212212221111122212121121122211221111222221211221111121222221222111111111111111111111111", "positions_angstrom": [[5.832, 7.666, 11.523], [4.009, 0.845, 5.891], [1.296, 1.728, 12.595], [4.506, 9.771, 6.006], [3.148, 3.468, 6.359], [2.521, 4.906, 6.955], [3.138, 4.93, 9.886], [9.182, 2.941, 9.391], [5.004, 9.921, 12.429], [9.534, 5.355, 11.249], [9.353, 2.761, 12.976], [10.309, 9.204, 12.242], [1.663, 5.476, 10.294], [8.465, 7.33, 12.6], [6.082, 2.846, 12.013], [4.399, 2.02, 8.251], [7.486, 9.611, 6.198], [4.178, 2.119, 9.889], [3.575, 1.003, 13.537], [3.57, 0.854, 10.731], [7.572, 9.634, 12.03], [7.993, 0.663, 6.056], [10.472, 0.589, 6.441], [8.596, 8.468, 5.783], [6.087, 9.269, 11.46], [7.131, 5.817, 10.213], [9.773, 7.464, 6.339], [3.448, 8.718, 5.295], [9.188, 4.302, 8.469], [3.509, 0.114, 12.214], [3.411, 1.947, 6.954], [7.982, 4.804, 11.115], [0.634, 7.739, 5.45], [0.201, 2.708, 12.054], [2.069, 1.305, 7.612], [9.094, 8.753, 15.11], [2.454, 9.362, 12.082], [8.855, 8.661, 11.766], [0.648, 5.538, 11.562], [8.012, 3.338, 10.414], [2.666, 6.396, 6.247], [0.243, 10.16, 8.836], [8.984, 8.503, 10.146], [3.143, 3.347, 10.2], [0.971, 4.174, 12.386], [9.349, 5.873, 6.266], [5.9, 9.808, 9.948], [1.179, 8.452, 11.77], [1.064, 8.148, 10.17], [8.902, 1.745, 8.335], [5.618, 2.529, 10.486], [9.834, 4.478, 6.98], [4.409, 5.681, 10.57], [8.742, 2.604, 14.48], [10.405, 2.628, 10.431], [1.863, 9.152, 7.135], [10.144, 7.732, 7.916], [6.03, 9.548, 5.425], [9.42, 3.087, 6.175], [0.948, 4.583, 7.129], [9.185, 1.55, 6.734], [3.348, 5.159, 8.312], [5.724, 6.59, 10.316], [7.209, 9.273, 7.76], [2.166, 7.961, 6.021], [6.713, 1.618, 12.762], [10.332, 8.639, 9.239], [6.9, 4.356, 12.298], [1.078, 0.036, 7.497], [4.611, 9.432, 7.604], [5.838, 8.989, 8.558], [5.655, 7.423, 8.947], [8.783, 4.98, 17.803], [3.129, -0.026, 18.555], [1.935, 3.564, 23.458], [8.91, 5.953, 15.364], [8.099, 2.398, 17.551], [4.374, 0.055, 23.508], [7.482, 5.344, 19.46], [7.267, 3.307, 14.731], [1.97, 1.818, 21.501], [3.132, 8.14, 14.533], [1.934, 0.064, 23.454], [7.186, 7.059, 23.459], [0.46, -0.48, 19.812], [5.811, 3.558, 21.985], [0.563, 3.561, 21.982], [8.479, 5.307, 23.082], [0.764, 3.75, 19.835], [8.724, 0.454, 17.022], [3.79, 5.55, 13.647], [1.752, 5.468, 19.383], [6.445, 5.868, 14.922], [4.376, 3.557, 23.509], [5.811, 0.056, 21.986], [9.624, 0.06, 23.51], [0.659, -0.015, 15.742], [1.972, 8.809, 21.5], [4.621, 3.653, 15.373], [9.627, 3.559, 23.508], [5.376, 1.939, 17.867], [8.425, 7.116, 19.494], [9.942, 1.812, 21.692], [2.655, 2.07, 16.726], [0.665, 7.2, 19.806], [8.478, 8.807, 23.084], [9.948, 8.812, 21.695], [4.694, 1.807, 21.695], [7.052, 1.998, 19.399], [9.509, 9.053, 17.579], [7.221, 5.31, 21.499], [9.946, 5.31, 21.689], [1.625, 4.673, 14.96], [4.134, 3.282, 17.274], [5.867, 6.67, 19.8], [7.855, 7.419, 14.459], [8.476, 1.809, 23.085], [4.696, 8.806, 21.692], [7.222, 8.804, 21.501], [7.186, 3.561, 23.455], [1.936, 7.058, 23.452], [5.121, -0.111, 17.994], [1.972, 5.306, 21.496], [7.588, 4.604, 16.253], [8.58, 3.454, 19.832], [4.696, 5.307, 21.692], [0.56, 0.063, 21.985], [5.84, 0.205, 19.784], [1.566, 8.962, 17.427], [6.026, 3.637, 19.886], [9.142, 8.924, 19.614], [9.917, 3.335, 18.395], [9.628, 7.057, 23.505], [6.133, 5.055, 17.604], [0.563, 7.058, 21.98], [5.814, 7.056, 21.985], [3.227, 5.306, 23.081], [3.226, 1.809, 23.084], [4.376, 7.056, 23.509], [4.698, 6.472, 18.272], [3.227, 8.806, 23.083], [7.22, 1.808, 21.502], [7.183, 0.058, 23.455], [2.056, 8.879, 19.398], [0.796, 4.878, 17.583], [4.712, 3.357, 12.753], [6.237, 0.445, 14.528], [5.049, 8.338, 17.478], [6.839, -0.029, 16.76], [3.469, 4.696, 18.521], [4.42, -0.244, 15.842], [2.709, 2.936, 13.762], [3.108, 7.124, 19.268], [8.524, 1.088, 14.987], [0.178, 5.203, 15.894], [1.64, 0.581, 17.222], [6.184, 8.638, 14.643], [4.586, 8.516, 15.609], [0.852, 6.973, 15.631], [10.643, 1.468, 17.792], [2.664, 6.424, 14.935], [8.338, 0.233, 19.088], [3.764, 6.342, 16.304], [5.298, 4.703, 14.018], [1.08, 6.9, 12.388], [10.694, 8.738, 16.135], [9.649, 3.499, 15.567]]}, "run_times": ["melt and quench of 2 cells with the learned potential PET-MAD, 64 runs (167 atoms): 3,027 to 7,310 s each on 4 vCPUs (AMD EPYC, Intel Xeon).", "r²SCAN relaxation, 128 runs (167 atoms): 113 to 884 s each on 16 vCPUs (AMD EPYC, Intel Xeon).", "HSE06 single point, 4 runs (167 atoms): 478 to 940 s each on 16 vCPUs (AMD EPYC, Intel Xeon)."]}